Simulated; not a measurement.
{"formula": "Sr2InGa3", "space_group": "Cm", "property": "optical response and colour of a metal", "method": {"name": "r²SCAN", "program": "dft", "known_error": "In our tests on 21 metals, its reflectance near 633 nm missed the measured one by 4 percentage points in the median, but by 19 to 28 in copper, TiN and AuAl₂, and in an earlier test by 38 in VN."}, "notes": ["The spectrum is that of independent particles, without local fields or spin–orbit coupling. The free electrons' damping isn't calculated, but taken as 0.1 eV. The transitions between bands are smeared by 0.1 eV, and their lifetimes, which would smooth peaks and dips, are left out.", "A reflectance is a flat surface's at normal incidence, and the colour is that of its mirror reflection in daylight. They and ε are means over polarisations. The film is free-standing and has that mean ε, and the sunlight is AM1.5G. The sphere is far smaller than the wavelength, and a value for a range is a mean over photon energy.", "The lowest plasmon is taken as the first energy at which ε₁ rises through zero with an ε₂ under 2, or under 5 if that zero is sharp. The strongest peak of energy loss can lie far higher. Over 8 eV ε₁ often grazes zero, so the plasmon can be many eV wide, and another zero could have counted. Its energy hasn't been tested against measurement."], "structure": {"cell": {"a": 11.148, "b": 4.825, "c": 7.869, "beta": 134.68}, "sites": [["Sr", "2a", 0, 0, 0], ["Sr", "2a", 0.0928, 0, 0.5905], ["In", "2a", 0.3872, 0, 0.5725], ["Ga", "2a", 0.387, 0, 0.1975], ["Ga", "2a", 0.6984, 0, 0.3804], ["Ga", "2a", 0.7173, 0, 0.0438]], "relaxed_in": "r²SCAN", "starting_structure": "a calculated one from the Alexandria database"}, "values": {"unscreened_plasma_energy_of_free_electrons_eV": 2.68, "least_unscreened_plasma_energy_over_polarisations_eV": 2.27, "polarisation_of_plasmon_and_onset": "in the direction in which the crystal conducts best", "lowest_plasmon_eV": 11.96, "interband_onset_eV": null, "reflectance_percent": {"450 nm": 62, "550 nm": 61, "633 nm": 55, "650 nm": 55}, "permittivity_at_633_nm": {"ε1": 10, "ε2": 28}, "interband_ε2": {"0.5 eV": 27, "0.75 eV": 25, "1 eV": 26, "1.25 eV": 27, "1.5 eV": 28, "2 eV": 28, "3 eV": 18, "5 eV": 4.0}, "colour_CIELAB": {"L*": 82, "a*": -4, "b*": -2, "C*": 5}, "sunlight_absorbed_by_an_opaque_piece_percent": 42, "daylight_through_a_10_nm_film_percent": 13, "width_of_hyperbolic_range_eV": 0.0, "absorption_of_a_small_sphere_in_water_um2_per_um3": {"400 to 700 nm": 10, "700 to 1350 nm": 3.6}, "mean_interband_ε2_from_800_to_2500_nm": 27}, "ground_state": {"method": "r²SCAN", "program": "dft", "energy_above_hull_meV_per_atom": 61, "magnetic_order": "none"}, "notes_on_the_results": {"notes": ["The free electrons' plasma energy is 2.68 eV (3.3 along b, 2.4 at 62° from c and 2.3 at 17° from a). The plasmon is given for light polarised in the direction in which the crystal conducts best. That polarisation's ε₁ first rises through zero at 0.47 eV, but with an ε₂ of 56 that is too damped to count as a plasmon. The lowest zero that is sharp, or has little loss, is the plasmon at 11.96 eV.", "Up to 8 eV, the mean ε₂ of the transitions between bands has a local peak of 35 at 2.3 eV. For light polarised in the direction in which the crystal conducts best, the ε₂ of the transitions between bands is already over 1 at 0.3 eV, the lowest energy that is looked at, so no onset is given. A clear window, in which it stays under 1 just above the plasmon, is looked for only where the plasmon lies under 5 eV.", "At 633 nm, depending on the polarisation, the reflectance runs from 54 to 57%, a contrast of 3 points.", "The absorption of a small sphere of it in water has no strong, clear peak between 0.5 and 5 eV, but rises to 130 μm² per μm³ by 5 eV. The sphere's plasmon needs ε₁ near −3.5 and a small ε₂.", "From 0.33 eV to 0.47 eV, ε₁ is negative for one polarisation and positive for another, and that is the widest of several such stretches. But to count as hyperbolic it has to be larger in size than ε₂ in both, and no such range is 0.05 eV wide. Within that stretch it comes nearest at 0.37 eV, where ε is −6.9 + 20i at 7° from c and 9.3 + 27i nearly perpendicular to the bc plane."]}, "run_times": {"this_property": ["r²SCAN single point with independent-particle optics (6 atoms, 384 k-points, 96-point k-mesh for the optics, 90 bands, k·p interpolation between the k-points): 94 s on 4 vCPUs (AMD EPYC)."]}}